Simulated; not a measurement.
{"formula": "VF5", "space_group": "P2_12_12_1", "property": "lattice thermal conductivity", "of": {"temperature_K": 600}, "method": {"name": "the phonons' Boltzmann equation with three-phonon, four-phonon and isotope scattering, and wave-like tunnelling between branches, on forces from r²SCAN+rVV10", "program": "The DFT code, phono3py 4.13 and FourPhonon 1.3, with our own scripts for the force constants", "known_error": "In our tests near 300 K, some in PBEsol, crystals that were too anharmonic for this method or had imaginary modes came out at 0.3 to 4 times the measured value."}, "notes": ["An element's sites are numbered in the order in which the structure lists them.", "Wavevectors q are in the reciprocal axes of the conventional cell.", "The remaining notes are on the crystal's structure and ground state.", "The gap of a halide in r²SCAN+rVV10 is typically 25 to 35% too narrow, by our tests."], "caution": "Some of these results are doubtful; see the notes after them.", "values": {"conductivity_W_per_m_K": null}, "structure": {"cell": {"a": 4.721, "b": 5.187, "c": 12.226}, "sites": [["V", "4a", 0.2781, 0.1272, 0.3934], ["F", "4a", 0.0308, 0.814, 0.0382], ["F", "4a", 0.1307, 0.8644, 0.4582], ["F", "4a", -0.0998, 0.5936, 0.2265], ["F", "4a", -0.0797, 0.0299, 0.8559], ["F", "4a", 0.0946, 0.5672, 0.8642]], "relaxed_in": "r²SCAN+rVV10", "starting_structure": "a calculated one from the Materials Project"}, "ground_state": {"method": "r²SCAN+rVV10", "program": "dft", "energy_above_hull_meV_per_atom": 0, "magnetic_order": "none"}, "notes_on_the_results": {"notes": ["The conductivity isn't settled, since at 600 K the calculated widths of its phonons are on average 19.6% of their frequencies, counting none as over 100%, and we trust this perturbation theory only up to 8%. Without four-phonon scattering, whose calculated rates are unsure once they are so high, the mean width would be 9.3%. The fitted force constants give no imaginary phonon.", "Much of the heat would pass by tunnelling between modes, which this method overestimates in a crystal of weakly bound layers, chains or molecules. The solution itself came to 0.77 W/(m K), as a mean over directions. That and the figures below may be far off, and count as no values. In our tests, crystals that were too anharmonic mostly came out at 0.4 to 0.9 times their measured conductivities, but CuI at 4 times. The force constants were fitted to the forces in 70 randomly displaced supercells, with Born charges found by perturbation theory with r²SCAN.", "By direction, the solution came to 0.95 W/(m K) along a, 0.66 along b and 0.69 along c. The lowest isn't settled, since much of it is tunnelling between modes, which this method overestimates across weakly bound layers or chains. The middle principal value, 0.69, may be too high, since 88% of it is tunnelling between modes, which this method overestimates across weakly bound chains or molecules.", "The heat capacity is 3.07 MJ/(m³ K). In displacements as large as classical thermal motion's, the cubic forces are 23% of the harmonic ones. The strongest bonds set that figure, which says little of a loosely held atom. Over all the modes, most of which carry little heat, the phonons' widths are on average 19.6% of their frequencies, and would be 9.3% without four-phonon scattering. Four-phonon collisions make 45% of the scattering of those that carry the heat.", "Half of the heat is carried by phonons below 52 cm⁻¹, and nine tenths below 464, in a spectrum that reaches 860 and whose widest gap runs from 520 to 677. Half is carried by free paths of over 0.58 nm, in modes that hold 2.9% of the heat capacity. Half is carried by phonons that are faster than 1.5 km/s, and half by those that live longer than 0.48 ps. These medians follow whichever modes still carry the heat, so more scattering can raise them.", "By frequency, in steps of 100 cm⁻¹ from zero, the shares of the heat are 63, 9, 14, 2, 3, 0, 0 and 4%, with 4% above 800. By branch, counted from the lowest at each wavevector, the first 6 carry 17, 17, 8, 6, 7 and 4%, and the other 66 together 42%.", "These are the 8 modes with the largest shares of the heat on this mesh of 243 wavevectors, each with its number of equivalent wavevectors, its frequency, speed and lifetime, and their joint share: branch 2 at q = (0, 1/9, 0), ×2, 14 cm⁻¹, 1.8 km/s, 6.5 ps, 2.2%; branch 1 at q = (0, 1/9, 0), ×2, 13 cm⁻¹, 1.8 km/s, 5.5 ps, 1.9%; branch 1 at q = (1/9, 1/9, 1/3), ×8, 25 cm⁻¹, 1.8 km/s, 1.5 ps, 1.9%; branch 3 at q = (0, 1/9, 0), ×2, 21 cm⁻¹, 2.8 km/s, 2.3 ps, 1.9%; branch 1 at q = (0, 0, 1/3), ×2, 14 cm⁻¹, 1.6 km/s, 4.1 ps, 1.7%; branch 2 at q = (1/9, 1/9, 1/3), ×8, 26 cm⁻¹, 1.7 km/s, 1.4 ps, 1.6%; branch 1 at q = (0, 1/9, 1/3), ×4, 20 cm⁻¹, 1.8 km/s, 2.0 ps, 1.5%; branch 5 at q = (1/9, 1/9, 1/3), ×8, 41 cm⁻¹, 2.0 km/s, 0.87 ps, 1.4%. The modes nearest Γ also stand for the longer waves that the mesh misses, so their shares, and those of the lowest frequencies, depend on the mesh. The four-phonon rates are sampled at random, so the lifetime and share of a mode that is scattered mostly that way can be far off.", "It would be 34% higher without four-phonon scattering, the same with one isotope of each element, and the same by relaxation times, which treat every collision as resisting the flow. Tunnelling between modes gives 78% of it, or 0.60 W/(m K), which is left out of the shares of the heat above. Our own correction for the longest sound waves, which phono3py's mesh samples poorly, gives 2% of the conductivity. In grains of 100 nm, whose walls scatter every phonon, it is 0.76 W/(m K), or 99% as much. That includes 0.60 W/(m K) of tunnelling, which was calculated again with the walls' scattering added to the modes' widths. Of the heat in those grains, tunnelling aside, half is carried below 53 cm⁻¹ and nine tenths below 473, and the lowest three branches carry 40%. Tunnelling isn't calculated again for the mean values without four-phonon scattering and with one isotope of each element, but is held at 0.60 W/(m K).", "By the fitted force constants, the lowest optical mode at Γ is 30 cm⁻¹, moving the atoms mostly along a, with 66% of its kinetic energy on F (17% on F2 and 14% on F4) and 34% on V; and the lowest mode of the waves that double the cell, at q = (0, 0, 1/2), is 21 cm⁻¹, moving the atoms mostly along b, with 67% of its kinetic energy on F (15% on F2 and 14% on F4) and 33% on V. Under 40 cm⁻¹ the fit can be off by tens of cm⁻¹, and can hide a weak instability. A mode can be low because its atoms are heavy, so these shares needn't show which atom is held most loosely.", "At 600 K its phonons are strongly damped. Heat then also shifts their frequencies, which is left out, and can change the value by a third or more.", "In its harmonic spectrum, by frozen waves, a mode at Γ or on the zone's boundary is too soft, beside the calculation's noise, to be sure of its frequency or that it's real.", "The remaining notes are on the crystal's structure and ground state.", "The crystal's relaxation moved far from the starting structure."]}, "run_times": {"this_property": ["Drawing of randomly displaced supercells: 2 s on 4 vCPUs (AMD EPYC).", "r²SCAN+rVV10 single point, 74 runs: from 5 s (72 atoms, 4 k-points) to 57 s (120 atoms, 4 k-points) on 16 vCPUs, summing to 15 min.", "r²SCAN DFPT permittivity and Born charges with their ground state (24 atoms, 32 k-points, further k-points of its own for the field's response): 15 s on 16 vCPUs (AMD EPYC).", "phono3py and FourPhonon, phonon Boltzmann transport with three-phonon scattering and randomly sampled four-phonon processes, after a fit of force constants to given forces (24 atoms, 243 three-phonon q-points): 6.5 min on 16 vCPUs (AMD EPYC).", "Together these used 5.9 vCPU-hours."]}}